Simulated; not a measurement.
{"formula": "Y2PdO4", "space_group": "Pbca", "property": "lattice thermal conductivity", "of": {"temperature_K": 600}, "method": {"name": "the phonons' Boltzmann equation with three-phonon, four-phonon and isotope scattering, and wave-like tunnelling between branches, on forces from r²SCAN", "program": "The DFT code, phono3py 4.13 and FourPhonon 1.3, with our own scripts for the force constants", "known_error": "In our test of r²SCAN near 300 K on 7 crystals with such strongly damped phonons, it was typically a factor of 1.4 from the measured value, and mostly too low."}, "notes": ["The crystal is taken as perfectly ordered, and any mixing of its elements on one kind of site, as in a solid solution, would usually lower the conductivity, and greatly if their masses differ widely.", "The conductivity is a mean over directions, for the perfect lattice as it is at 0 K, whether or not that survives to this temperature.", "The force constants were fitted to the forces in 50 randomly displaced supercells, with Born charges found by perturbation theory with r²SCAN.", "The strongest bonds set the cubic forces' share, which says little of a loosely held atom.", "The carriers' medians are weighted by the heat that each mode carries, and that of the free path needn't be the product of the other two. These medians follow whichever modes still carry the heat, so more scattering can raise them.", "The carriers' speed along a direction is only its part that way, and the figures that name no direction are of the mean.", "Branches are counted from the lowest at each wavevector.", "The phonons' mesh has 243 wavevectors, and a listed mode's share of the heat is that of all its equivalent wavevectors together. The modes nearest Γ also stand for the longer waves that the mesh misses, so their shares, and those of the lowest frequencies, depend on the mesh.", "Tunnelling between branches is in the conductivity, and is left out of the shares of the heat and of the medians.", "An element's sites are numbered in the order in which the structure lists them.", "Wavevectors q are in the reciprocal axes of the conventional cell."], "caution": "Some of these results are doubtful; see the notes after them.", "values": {"conductivity_W_per_m_K": 4.1, "conductivity_by_axis_W_per_m_K": {"a": 4.6, "b": 5.5, "c": 2.4}, "isotopically_pure_conductivity_W_per_m_K": 4.2, "conductivity_in_100_nm_grains_W_per_m_K": 3.6, "conductivity_by_axis_within_one_100_nm_grain_W_per_m_K": {"a": 4.1, "b": 4.8, "c": 2.1}, "frequency_below_which_heat_is_carried_in_100_nm_grains_cm-1": {"50%": 95, "90%": 388}, "percent_of_heat_by_the_lowest_three_branches_in_100_nm_grains": 34, "lattice_thermal_diffusivity_mm2_per_s": 1.4, "isochoric_heat_capacity_MJ_per_m3_K": 2.97, "heat_carriers": {"median_free_path_nm": 7.8, "median_speed_km_per_s": 2.9, "median_lifetime_ps": 2.7, "percent_of_heat_capacity_that_carries_half_the_heat": 2.3}, "heat_carriers_along_the_best_direction": {"median_speed_km_per_s": 2.3, "median_lifetime_ps": 2.7, "percent_of_heat_capacity_that_carries_half_the_heat": 1.7}, "heat_carriers_along_the_worst_direction": {"median_speed_km_per_s": 2.5, "median_lifetime_ps": 3.5, "percent_of_heat_capacity_that_carries_half_the_heat": 0.44}, "frequency_below_which_heat_is_carried_cm-1": {"50%": 82, "90%": 353}, "percent_of_heat_by_frequency_cm-1": {"0 to 50": 21, "50 to 100": 39, "100 to 150": 15, "150 to 200": 9, "200 to 250": 4, "250 to 300": 1, "300 to 350": 0, "350 to 400": 2, "400 to 450": 3, "450 to 500": 3, "over 500": 3}, "percent_of_heat_by_branch": {"1": 12, "2": 11, "3": 14, "4": 7, "5": 12, "6": 4, "7 to 84": 39}, "modes_that_carry_the_most_heat": [{"branch": 1, "at": "q = (1/9, 1/9, 1/3)", "equivalent_wavevectors": 8, "frequency_cm-1": 39, "speed_km_per_s": 3.6, "lifetime_ps": 10, "percent_of_heat": 2.2}, {"branch": 3, "at": "q = (0, 1/9, 1/3)", "equivalent_wavevectors": 4, "frequency_cm-1": 42, "speed_km_per_s": 4.0, "lifetime_ps": 13, "percent_of_heat": 2.1}, {"branch": 3, "at": "q = (1/9, 0, 1/3)", "equivalent_wavevectors": 4, "frequency_cm-1": 43, "speed_km_per_s": 3.9, "lifetime_ps": 14, "percent_of_heat": 2.1}, {"branch": 5, "at": "q = (0, 0, 1/3)", "equivalent_wavevectors": 2, "frequency_cm-1": 55, "speed_km_per_s": 5.0, "lifetime_ps": 10, "percent_of_heat": 1.7}, {"branch": 5, "at": "q = (0, 1/9, 1/3)", "equivalent_wavevectors": 4, "frequency_cm-1": 63, "speed_km_per_s": 4.9, "lifetime_ps": 7.1, "percent_of_heat": 1.7}, {"branch": 5, "at": "q = (0, 1/9, 0)", "equivalent_wavevectors": 2, "frequency_cm-1": 49, "speed_km_per_s": 6.8, "lifetime_ps": 7.7, "percent_of_heat": 1.5}, {"branch": 4, "at": "q = (1/9, 0, 0)", "equivalent_wavevectors": 2, "frequency_cm-1": 51, "speed_km_per_s": 6.5, "lifetime_ps": 8.3, "percent_of_heat": 1.5}, {"branch": 5, "at": "q = (1/9, 0, 1/3)", "equivalent_wavevectors": 4, "frequency_cm-1": 61, "speed_km_per_s": 4.6, "lifetime_ps": 7.0, "percent_of_heat": 1.5}], "heat_capacity_weighted_anharmonic_linewidth_percent_of_frequency": 4.3, "cubic_forces_at_classical_thermal_displacements_percent_of_harmonic": 22, "four_phonon_percent_of_heat_carrying_phonons_scattering": 15, "tunnelling_percent_of_conductivity": 16}, "structure": {"cell": {"a": 5.54, "b": 5.563, "c": 11.919}, "sites": [["Y", "8c", 0.0089, 0.0382, 0.3416], ["Pd", "4a", 0, 0, 0], ["O", "8c", 0.1801, 0.6809, 0.9902], ["O", "8c", 0.2421, 0.211, 0.7439]], "relaxed_in": "r²SCAN", "starting_structure": "a calculated one from the Open Quantum Materials Database"}, "ground_state": {"method": "r²SCAN", "program": "dft", "energy_above_hull_meV_per_atom": 16, "magnetic_order": "none"}, "notes_on_the_results": {"notes": ["The conductivity would be 17% higher without four-phonon scattering, and 2% lower in the relaxation-time approximation.", "Our own correction for the longest sound waves, which phono3py's mesh samples poorly, gives 8% of the conductivity.", "The grains' walls are taken to scatter every phonon. The conductivity in grains includes 0.67 W/(m K) of tunnelling, which was calculated again with the walls' scattering added to the modes' widths. The values by axis within one grain include tunnelling.", "Tunnelling isn't calculated again for the mean values without four-phonon scattering and with one isotope of each element, but is held at 0.67 W/(m K).", "By the fitted force constants, the lowest optical mode at Γ is 27 cm⁻¹, moving the atoms mostly along b, with 80% of its kinetic energy on Y and 20% on O (16% on O2); and the lowest mode of the waves that double the cell, at q = (0, 0, 1/2), is 19 cm⁻¹, moving the atoms mostly along a, with 57% of its kinetic energy on Y, 24% on Pd and 19% on O (11% on O2). Under 40 cm⁻¹ the fit can be off by tens of cm⁻¹, and can hide a weak instability. A mode can be low because its atoms are heavy, so these shares needn't show which atom is held most loosely.", "At 600 K its phonons are strongly damped. Heat then also shifts their frequencies, which is left out, and can change the value by a third or more.", "A separate calculation of its harmonic spectrum, by frozen waves, found no imaginary mode at its own wavevectors.", "The remaining notes are on the crystal's structure and ground state.", "In our tests on compounds of Rh, Ir, Pd, Pt or Au with oxygen or a halogen, so narrow a gap in r²SCAN was typically 45 to 65% narrower than HSE06's, which may itself be too wide."]}, "run_times": {"this_property": ["Drawing of randomly displaced supercells: 2 s on 4 vCPUs (AMD EPYC).", "r²SCAN single point, 54 runs: from 21 s (112 atoms, 6 k-points) to 3.6 min (140 atoms, 10 k-points) on 16 vCPUs, summing to 50 min.", "r²SCAN DFPT permittivity and Born charges with their ground state (28 atoms, 100 k-points, further k-points of its own for the field's response): 3.3 min on 16 vCPUs (AMD EPYC).", "phono3py and FourPhonon, phonon Boltzmann transport with three-phonon scattering and randomly sampled four-phonon processes, after a fit of force constants to given forces (28 atoms, 243 three-phonon q-points): 8.7 min on 16 vCPUs (AMD EPYC).", "Together these used 16 vCPU-hours."]}}